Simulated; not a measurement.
{"formula": "ZrTaN", "space_group": "P4/nmm", "property": "phonon-limited electrical resistivity", "method": {"name": "Harmonic phonons and their coupling to the electrons by linear response in r²SCAN, without spin–orbit coupling, and then the Boltzmann equation, whose result our own script scales to the converged plasma energy", "program": "dft", "known_error": "In our tests it gave 0.35 to 1.6 times the measured resistivities of 37 compounds, and typically 0.85 times."}, "notes": ["The mesh of phonons stands for a supercell 12 Å wide. The electrons' smearing of 0.4 eV, with which the phonons were calculated, can hide a weak charge-density wave. For the sums over the Fermi surface, the phonons and their coupling were interpolated onto a much denser mesh.", "The resistivity that is given without an axis is the inverse of the conductivity's mean over directions, the mean free path is a mean too, and the plasma energy a root mean square.", "Spin–orbit coupling is left out, which may matter with Ta.", "In our tests on 20 superconductors, λ in r²SCAN was typically 1.5 times the value inferred from experiment."], "values": {"resistivity_300K_microohm_cm": 21, "resistivity_by_axis_300K_microohm_cm": {"a": 19, "c": 28}, "resistivity_rise_300K_percent_per_K": 0.41, "resistivity_77K_microohm_cm": 2.4, "resistivity_of_8nm_wire_along_best_of_three_axes_300K_microohm_cm": 32, "current_weighted_mean_free_path_300K_nm": 6.5, "drude_lifetime_300K_fs": 8.4, "electronic_thermal_conductivity_by_wiedemann_franz_300K_W_per_m_K": 35, "plasma_energy_eV": 5.3, "plasma_energy_by_axis_eV": {"a": 5.6, "c": 4.6}, "root_mean_square_fermi_speed_1e6_m_per_s": 0.6, "states_of_both_spins_at_fermi_level_per_eV_per_atom": 0.43, "electron_phonon_coupling_lambda": 0.52, "transport_electron_phonon_coupling": 0.63, "phonon_energy_below_which_half_of_the_transport_coupling_lies_meV": 22, "phonon_energy_below_which_half_of_the_resistivity_at_77K_lies_meV": 17}, "structure": {"origin_choice": 2, "cell": {"a": 3.34, "c": 7.779}, "sites": [["Zr", "2c", 0.25, 0.25, 0.1442], ["Ta", "2c", 0.25, 0.25, 0.5878], ["N", "2c", 0.25, 0.25, 0.859]], "relaxed_in": "r²SCAN", "starting_structure": "a calculated one from the Alexandria database"}, "ground_state": {"method": "r²SCAN", "program": "dft", "energy_above_hull_meV_per_atom": 33, "magnetic_order": "none"}, "notes_on_the_results": {"notes": ["In μΩ cm, the resistivity is 1207 times the transport coupling, λ_tr, over the square of the plasma energy in eV, times 0.88 for how fully 300 K excites the phonons, and times 0.88 for the rest: the current favours the states that scatter least, and the bands change within kT of the Fermi level. The rise with temperature and the value at 77 K are by Ziman's formula, which at 77 K lay 10 to 80% above the full Boltzmann equation in our tests.", "The wire is a square one along a, the best of three directions at right angles, whose walls scatter every electron diffusely. Wires in other directions may differ: in our two tests on cubic metals, they gave up to 7% more in NiAl, and about twice as much in ReO₃.", "The mean free path isn't scaled to the converged plasma energy, and its convergence with the mesh for the Fermi surface wasn't checked. With an eighth of the points on the mesh for the Fermi surface, the resistivity comes out within 1%, and changes by up to 3% along single directions, and the wire's differs by 7%. The full mesh's density of states is within 3% of the converged one. The phonons' own mesh wasn't refined. At q = (0, 0, 0.5), q = (0.5, 0, 0.5) and q = (0.5, 0.5, 0.5) in the reciprocal axes of the cell that is given, where a distortion would double the primitive cell, the phonons are merely interpolated, so an instability there could be missed."]}, "run_times": {"this_property": ["r²SCAN single point, 2 runs (6 atoms): 4 s (100 k-points) and 9 s (968 k-points) on 4 vCPUs (Intel Xeon).", "r²SCAN relaxation (6 atoms, 432 k-points, 3 steps): 5 s on 4 vCPUs (AMD EPYC 9R45).", "r²SCAN DFPT electron–phonon coupling with its ground state, Boltzmann resistivity and Eliashberg equations (6 atoms, 432 k-points, 16-point q-mesh, 8,192-point fine k- and q-mesh): 19 min on 16 vCPUs (AMD EPYC).", "Together these used 5.0 vCPU-hours."]}}